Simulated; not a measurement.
{"formula": "SrMgHgF6", "space_group": "P-31c", "property": "refractive index and optical absorption", "method": {"name": "r²SCAN by independent particles, moved to HSE06's gap, without excitons, local fields, phonons or spin–orbit coupling", "program": "dft", "known_error": "In our tests on 54 crystals with direct gaps over 1.2 eV, it missed the refractive index measured below the gap by 3% on average, while Abbe numbers were about a quarter too high, and absorption near the edge was often only half the measured."}, "notes": ["If p, d or f levels of Hg form a band edge, spin–orbit coupling mixes them, which can brighten a weak or forbidden transition, though not one that parity forbids, and can shrink the spread between polarisations.", "The onsets rest on HSE06's gap, which is too narrow in such halides, and leave out excitons, which lower a real edge and so take back part of that error. In our tests on five, that gap lay from 1.5 eV under the measured edge of absorption to 0.3 above it.", "The remaining notes are on the crystal's structure and ground state.", "The gap of a halide in r²SCAN is typically 25 to 35% too narrow, by our tests.", "With spin–orbit coupling a gap in r²SCAN is usually too narrow, so it needn't be nearer the real one than the gap without."], "caution": "Some of these results are doubtful; see the notes after them.", "structure": {"cell": {"a": 5.652, "c": 10.036}, "sites": [["Sr", "2b", 0, 0, 0], ["Mg", "2c", "1/3", "2/3", 0.25], ["Hg", "2d", "2/3", "1/3", 0.25], ["F", "12i", 0.0419, 0.3735, 0.1391]], "relaxed_in": "r²SCAN", "starting_structure": "a calculated one from the Alexandria database"}, "values": {"refractive_index_at_long_wavelengths": 1.49, "electronic_permittivity": 2.23, "refractive_index_at_589_nm": 1.5, "refractive_index_at_589_nm_by_polarisation": {"across c": 1.51, "along c": 1.48}, "birefringence_at_long_wavelengths": 0.032, "birefringence_at_589_nm": 0.034, "abbe_number": 61, "onset_of_direct_absorption_at_1_per_μm_eV": 5.91, "onset_above_band_gap_eV": 0.75, "onset_of_direct_absorption_at_10_per_μm_eV": 6.77, "direct_absorption_at_589_nm_per_μm": 0, "efficiency_of_an_ideal_solar_cell_0.5_μm_thick_by_direct_absorption_percent": 0.0}, "ground_state": {"method": "r²SCAN", "program": "dft", "energy_above_hull_meV_per_atom": 61, "magnetic_order": "none"}, "notes_on_the_results": {"notes": ["Every transition is moved up by 1.40 eV, which makes the least direct gap 5.16 eV, as in HSE06. That is also its band gap.", "The transition across r²SCAN's least direct gap, at Γ, is weak: its Kane energy 2|p|²/m is 0.03 eV, as a mean over polarisations (0.04 across c and 0.00 along c). That is summed over the 2 transitions within about 0.03 eV of the lowest. The first transition at that point whose mean Kane energy is 1 eV or more lies 1.33 eV higher.", "Direct absorption that is under 1 per μm, but can still matter in a thick piece, begins at the least direct gap of 5.16 eV.", "Some polarisation reaches 1 per μm at 5.74 eV, and at 6.21 eV all of them do, a spread of 0.47 eV. By axis, it is first reached at 5.74 eV across c and 6.21 eV along c.", "Up to 12 eV, the mean ε₂, smoothed by 0.1 eV, has peaks of 1.9 at 7.8 eV, 0.81 at 10.1 eV and 0.98 at 10.8 eV.", "Spin–orbit coupling, which is left out, narrows the least direct gap by 0.15 eV, and may move the onsets by as much."]}, "run_times": {"this_property": ["HSE06 single point with band energies (18 atoms, 32 k-points, bands at 1 k-point): 22 s on 16 vCPUs (Intel Xeon).", "r²SCAN single point with independent-particle optics (18 atoms, 75 k-points, 150 bands, k·p interpolation between the k-points): 1.9 min on 4 vCPUs (Intel Xeon).", "r²SCAN single point with independent-particle optics (18 atoms, 75 k-points, 1 k-point for the optics, 43 empty bands): 19 s on 4 vCPUs (Intel Xeon).", "Together these used 15 vCPU-minutes."]}}